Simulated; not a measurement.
{"formula": "MgTa2N4", "space_group": "Cmcm", "property": "Seebeck coefficient against doping and temperature", "of": {"carriers": "electrons"}, "method": {"name": "Boltzmann equation at a constant relaxation time, on r²SCAN's bands with spin–orbit coupling", "program": "The DFT code and BoltzTraP2 26.3.1", "known_error": "In our tests on 18 doped crystals with gaps under 1 eV in r²SCAN, it missed 76 measured coefficients by 24 μV/K in the median, and nine in ten by under 100. Our checks add no k-points between the lines that a note describes, so a value can occasionally be off by several times what they show, above all where many bands cross near an edge, as in a supercell."}, "notes": ["Each mass is that of one parabolic band with as many electrons and the same conductivity or Seebeck coefficient. Those are of the electrons alone, and count the undoped crystal's own among them.", "The values without an axis are for grains of all orientations side by side.", "While one sign of carrier conducts, the coefficient depends on how the relaxation time changes with energy, and not on its length. The second set of values has scattering in proportion to the density of states, which in doped crystals missed measurements by more, nearly always falling short, and sometimes had the wrong sign.", "The highest power factor is sought among the dopings of 10¹⁷ to 10²¹ per cm³ that give the coefficient the carriers' own sign, and leave the Fermi level within 0.5 eV of the gap.", "Doping only moves the Fermi level in the static crystal's bands, which is crude at 10²¹ per cm³. Phonon drag and polarons are left out, and whether the crystal can be so doped or so heated isn't calculated."], "caution": "Some of these results are doubtful; see the notes after them.", "values": {"net_doping_per_cm3": [1e+18, 1e+19, 1e+20, 1e+21], "seebeck_coefficient_microvolt_per_K": {"300 K": [-488, -291, -114, -33], "600 K": [-573, -377, -189, -64], "900 K": [-359, -428, -242, -91]}, "seebeck_coefficient_with_scattering_by_density_of_states_microvolt_per_K": {"300 K": [-455, -259, -83, -24], "600 K": [-526, -331, -142, -37], "900 K": [-211, -369, -186, -52]}, "seebeck_coefficient_by_axis_microvolt_per_K": {"a": {"300 K": [-484, -288, -112, -35], "600 K": [-571, -375, -188, -68], "900 K": [-454, -430, -243, -98]}, "b": {"300 K": [-520, -322, -136, -35], "600 K": [-605, -409, -217, -63], "900 K": [-285, -450, -264, -85]}, "c": {"300 K": [-474, -277, -96, -6], "600 K": [-540, -345, -153, -19], "900 K": [-100, -372, -191, -37]}}, "conductivity_over_relaxation_time_1e18_per_ohm_m_s": {"300 K": [0.04, 0.4, 3.9, 33], "600 K": [0.039, 0.38, 3.8, 33], "900 K": [0.062, 0.37, 3.6, 32]}, "conductivity_over_relaxation_time_by_axis_1e18_per_ohm_m_s": {"a": {"300 K": [0.081, 0.81, 7.8, 65], "600 K": [0.077, 0.76, 7.4, 65], "900 K": [0.11, 0.73, 7.1, 64]}, "b": {"300 K": [0.017, 0.18, 2.2, 29], "600 K": [0.022, 0.22, 2.4, 28], "900 K": [0.045, 0.25, 2.5, 26]}, "c": {"300 K": [0.021, 0.2, 1.8, 5.8], "600 K": [0.017, 0.17, 1.5, 5.7], "900 K": [0.029, 0.14, 1.2, 5.4]}}, "undoped_seebeck_coefficient_microvolt_per_K": {"600 K": 27, "900 K": -57}, "undoped_seebeck_coefficient_with_scattering_by_density_of_states_microvolt_per_K": {"600 K": 322, "900 K": 87}, "undoped_seebeck_coefficient_by_axis_microvolt_per_K": {"a": {"600 K": -179, "900 K": -237}, "b": {"600 K": 209, "900 K": 72}, "c": {"600 K": 316, "900 K": 245}}, "undoped_conductivity_over_relaxation_time_1e18_per_ohm_m_s": {"600 K": 0.0021, "900 K": 0.048}, "undoped_conductivity_over_relaxation_time_by_axis_1e18_per_ohm_m_s": {"a": {"600 K": 0.0033, "900 K": 0.077}, "b": {"600 K": 0.0016, "900 K": 0.039}, "c": {"600 K": 0.0014, "900 K": 0.029}}, "undoped_carriers_of_each_sign_per_cm3": {"600 K": 2.5e+16, "900 K": 7.1e+17}, "fermi_level_above_the_conduction_band_bottom_eV": {"300 K": [-0.09, -0.02, 0.07, 0.34], "600 K": [-0.22, -0.1, 0.04, 0.33], "900 K": [-0.36, -0.2, 0.0, 0.32]}, "conductivity_mass_in_electron_masses": {"300 K": [0.71, 0.71, 0.72, 0.85], "600 K": [0.73, 0.73, 0.75, 0.86], "900 K": [0.77, 0.77, 0.78, 0.88]}, "seebeck_mass_in_electron_masses": {"300 K": [0.96, 0.95, 0.91, 1.1], "600 K": [0.94, 0.94, 0.94, 1.1], "900 K": [0.97, 0.97, 0.98, 1.1]}, "highest_power_factor_over_relaxation_time_1e10_W_per_m_K2_s": {"300 K": 5.2, "600 K": 15, "900 K": 28}, "doping_at_that_power_factor_per_cm3": {"300 K": 7e+19, "600 K": 4e+20, "900 K": 5e+20}, "seebeck_coefficient_at_that_power_factor_microvolt_per_K": {"300 K": -142, "600 K": -104, "900 K": -127}, "gap_of_these_bands_eV": 0.78}, "structure": {"cell": {"a": 3.017, "b": 9.892, "c": 10.418}, "sites": [["Mg", "4c", 0, 0.1127, 0.25], ["Ta", "8f", 0, 0.3682, 0.0811], ["N", "4a", 0, 0, 0], ["N", "4c", 0, 0.4583, 0.25], ["N", "8f", 0, 0.2631, 0.6142]], "relaxed_in": "r²SCAN", "starting_structure": "a calculated one from the Alexandria database"}, "ground_state": {"method": "r²SCAN", "program": "dft", "energy_above_hull_meV_per_atom": 89, "magnetic_order": "none"}, "notes_on_the_results": {"notes": ["The undoped crystal's own electrons and holes change the coefficient by 10 μV/K or more up to 10¹⁸ per cm³ at 900 K, and the second set's often at heavier doping and lower temperature too. Those values hang on the gap, and on giving electrons and holes the same relaxation time. r²SCAN usually makes a gap too narrow. HSE06 gives these bands a gap of 1.29 eV.", "The bands have a gap of 0.78 eV, against a gap of 0.78 eV without spin–orbit coupling.", "Within 0.3 eV of their bottom, the conduction bands have minima at the zone-boundary point k = (0, 1, 0) (one valley). Here k is in the reciprocal axes of the conventional cell. Valleys with a barrier of under 15 meV between them count as one. Where two bands cross, the interpolation can make the crossing look like a valley.", "The sums count the calculated bands' states within 1.2 eV of the band edges, with BoltzTraP2's limit on the Fermi function's argument (fd._FD_XMAX) set to 60. For the second set, our script finds the mean squared velocity at each energy in bins of 0.005 meV, on up to eight randomly shifted k-meshes.", "BoltzTraP2 interpolated the bands from 426 k-points that symmetry leaves distinct, and misses further points near the edges by about 1 meV. The crystal's lattice planes lie up to 10.4 Å apart, so each k-point near a band edge was put on a line of 12 across the zone, at right angles to those planes. As a check, the sums were repeated with lines of half as many, and with a Fourier series that is smoother from one line to the next, each time with other random shifts. That changes the given tables of Seebeck coefficients and conductivities by 2% or less, with a coefficient's size taken as at least 86 μV/K and at most 500.", "The undoped values hang on the gap, and the coefficient above all on the assumption that electrons and holes have the same relaxation time. At 900 K the two sets disagree even in its sign, so the bands alone don't settle it. At 600 K they hold only for a perfect crystal, since a real one's defects can outnumber so few carriers. At 300 K so few carriers cross the gap that they aren't given.", "The remaining notes are on the crystal's structure and ground state.", "At its size, the gap in r²SCAN is typically 20 to 40% too narrow, by our tests, and can be under half the real one."]}, "run_times": {"this_property": ["r²SCAN+SOC single point with band energies, 3 runs (14 atoms, 180 k-points): from 9 s (bands at 54 k-points) to 15 s (bands at 96 k-points) on 16 vCPUs (AMD EPYC), summing to 38 s.", "r²SCAN+SOC single point with band energies (14 atoms, 180 k-points, bands at 227 k-points): 35 s on 16 vCPUs (Intel Xeon).", "BoltzTraP2, band interpolation and Boltzmann transport, 3 runs (14 atoms, 9 bands): from 12 s (326 irreducible k-points) to 16 s (426 irreducible k-points) on 4 vCPUs (Intel Xeon), summing to 41 s.", "BoltzTraP2, band interpolation and search for valleys (14 atoms, 9 bands, 205 irreducible k-points): 4 s on 4 vCPUs (AMD EPYC).", "Together these used 22 vCPU-minutes."]}}